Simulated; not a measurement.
{"formula": "Cs4TlBr5", "space_group": "I4", "property": "orbital make-up of the electronic states", "method": {"name": "r²SCAN+rVV10, with Löwdin's projections of the states", "program": "our DFT code", "known_error": "In our tests on 61 crystals, our DFT code and VASP agreed within 0.05 eV on a centre and 1 point on a share nine times in ten, but another choice of orbitals often changes a share by 10 to 60% of itself, and typically moves a centre by 0.1 eV, or by 0.3 for an early metal's d and 0.7 for a metal's p."}, "notes": ["Our DFT code projects the states on free atoms' orbitals, made orthogonal by Löwdin's method, and our own script averages over energy, so counts and shares are approximate.", "A shell's centre is the mean energy of the middle 80% of its filled states, over all its element's atoms, and its marks are the means around their 10% and 90% points. Its count includes its share of the bonds, so a formally empty shell has one too.", "Energies are from the valence-band top, and states are counted down to −17 eV. A shell may have gaps between its marks, so its centre is a mean and needn't be a level. Weight in a distant band can pull a mark far out, and the centre too.", "The shares of the highest filled and the lowest empty state are means over any states that are degenerate with them. Those within 0.3 eV can differ, since a flatter band nearby can outweigh that state.", "The rest of the states lies in shells that aren't named, such as most elements' outer s, or in no orbital, as between the atoms. Most metals' empty p shells aren't projected on, so their neighbours' counts and shares take in part of that weight.", "The empty d shell of Cs isn't projected on, so the other atoms' shares take in part of that weight.", "These states are calculated without spin–orbit coupling, which would split Br 4p, Cs 5p and Tl 6p.", "The remaining notes are on the crystal's structure and ground state.", "Without spin–orbit coupling, the gap in r²SCAN+rVV10 of a halide of Tl or Pb is typically about 10% too narrow.", "With spin–orbit coupling a gap in r²SCAN+rVV10 is usually too narrow, so it needn't be nearer the real one than the gap without."], "structure": {"cell": {"a": 11.192, "c": 7.144}, "sites": [["Cs", "8c", 0.0954, 0.299, 0], ["Tl", "2a", 0, 0, 0.5017], ["Br", "2a", 0, 0, 0.0569], ["Br", "8c", 0.0954, 0.2854, 0.5001]], "relaxed_in": "r²SCAN+rVV10", "starting_structure": "a calculated one from the Alexandria database"}, "values": {"filled_shells": {"Cs 5p": {"electrons_per_atom": 6.0, "centre_eV": -6.89, "lower_mark_eV": -7.0, "upper_mark_eV": -6.8}, "Tl 6s": {"electrons_per_atom": 2.0, "centre_eV": -3.35, "lower_mark_eV": -4.0, "upper_mark_eV": -0.1}, "Tl 6p": {"electrons_per_atom": 0.8, "centre_eV": null, "lower_mark_eV": null, "upper_mark_eV": -1.0}, "Br 4p": {"electrons_per_atom": 5.7, "centre_eV": -0.99, "lower_mark_eV": -1.5, "upper_mark_eV": -0.6}}, "shares_within_0.3_eV_of_the_valence_band_top_percent": {"Br 4p": 74, "Tl 6s": 22, "Tl 6p": 1, "the rest": 3}, "shares_within_0.3_eV_of_the_conduction_band_bottom_percent": {"Tl 6p": 77, "Br 4p": 6, "the rest": 17}, "shares_of_the_highest_filled_state_percent": {"Br 4p": 72, "Tl 6s": 26, "Tl 6p": 1, "the rest": 2}, "shares_of_the_lowest_empty_state_percent": {"Tl 6p": 79, "Br 4p": 4, "the rest": 16}}, "ground_state": {"method": "r²SCAN+rVV10", "program": "our DFT code", "energy_above_hull_meV_per_atom": 48, "magnetic_order": "none"}, "notes_on_the_results": {"notes": ["Part of Tl 6p lies far down, among the s bands, which pull its lower mark down to −13.2 eV, and can pull its centre too, which comes out at −2.88 eV, so neither is given as a value.", "The highest energy at which Cs 5p holds most of the states is −6.77 eV, and the next band begins 2.70 eV above that."]}, "run_times": {"this_property": ["Our DFT code, r²SCAN+rVV10 single point with density of states (10 atoms, 4×4×4 k-mesh, 9×9×9 k-mesh for the density of states): 72 s on 16 vCPUs (Intel Xeon)."]}}